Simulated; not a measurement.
{"formula": "BiGaTeO6", "space_group": "P-31c", "property": "elastic stiffness", "method": {"name": "r²SCAN, from the stresses under strains of about 1% with the atoms relaxed, at 0 K", "program": "dft", "known_error": "In our tests of r²SCAN on semiconductors and insulators without moments, the bulk modulus was typically 6% from the measured one (167 crystals), and the shear modulus 4%, mostly too high (57)."}, "notes": ["The constants are the independent ones, in Voigt's notation, with x along a and y in the plane of a and b.", "The first three moduli are a polycrystal's, as Hill's means of Reuss's and Voigt's bounds, and they give the sound speeds and the Debye temperature. The hydrostatic bulk modulus is a single crystal's, in the limit of zero pressure. The minimum conductivity is Cahill's estimate of what vibrations alone would carry in the same solid fully disordered, at high temperature, and isn't the crystal's.", "An elastically stable crystal can still have unstable vibrations.", "The values leave out spin–orbit coupling.", "The remaining notes are on the crystal's structure and ground state.", "With spin–orbit coupling a gap in r²SCAN is usually too narrow, so it needn't be nearer the real one than the gap without."], "values": {"bulk_modulus_GPa": 151, "shear_modulus_GPa": 69.8, "young_modulus_GPa": 181, "poisson_ratio": 0.3, "elastically_stable": true, "elastic_constants_GPa": {"C11": 281, "C12": 128, "C13": 98.8, "C33": 186, "C44": 76.3, "C15": 26.7}, "density_g_per_cm3": 7.21, "hydrostatic_bulk_modulus_GPa": 147, "bulk_modulus_bounds_GPa": [147, 156], "shear_modulus_bounds_GPa": [65.6, 73.9], "universal_anisotropy_index": 0.69, "bulk_over_shear_modulus": 2.16, "young_moduli_along_x_y_z_GPa": [186, 186, 138], "linear_compressibilities_along_x_y_z_per_TPa": [1.54, 1.54, 3.74], "longitudinal_sound_speed_km_per_s": 5.82, "transverse_sound_speed_km_per_s": 3.11, "mean_sound_speed_km_per_s": 3.47, "debye_temperature_K": 442, "minimum_lattice_thermal_conductivity_W_per_m_K": 1.2}, "structure": {"cell": {"a": 5.164, "c": 10.015}, "sites": [["Bi", "2b", 0, 0, 0], ["Ga", "2c", "1/3", "2/3", 0.25], ["Te", "2d", "2/3", "1/3", 0.25], ["O", "12i", 0.0075, 0.3743, 0.6427]], "relaxed_in": "r²SCAN", "starting_structure": "a calculated one from the Alexandria database"}, "ground_state": {"method": "r²SCAN", "program": "dft", "energy_above_hull_meV_per_atom": 0, "magnetic_order": "none"}, "notes_on_the_results": {"notes": ["The remaining notes are on the crystal's structure and ground state.", "Without spin–orbit coupling, a wide gap in r²SCAN of an oxide of Bi is typically within about 10% of the measured edge of absorption."]}, "run_times": {"this_property": ["r²SCAN relaxation in a fixed cell for the elastic constants, 5 runs (18 atoms, 108 k-points): from 9 s to 44 s (both of those: 5 steps) on 16 vCPUs, summing to 98 s."]}}